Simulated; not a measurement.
{"formula": "La3Ag2Au", "space_group": "P4/mmm", "property": "orbital make-up of the electronic states", "method": {"name": "r²SCAN, with Löwdin's projections of the states", "program": "our DFT code", "known_error": "In our tests on 61 crystals, our DFT code and VASP agreed within 0.05 eV on a centre and 1 point on a share nine times in ten, but another choice of orbitals often changes a share by 10 to 60% of itself, and typically moves a centre by 0.1 eV, or by 0.3 for an early metal's d and 0.7 for a metal's p."}, "notes": ["Our DFT code projects the states on free atoms' orbitals, made orthogonal by Löwdin's method, and our own script averages over energy, so counts and shares are approximate.", "A shell's centre is the mean energy of the middle 80% of its filled states, over all its element's atoms, and its marks are the means around their 10% and 90% points. Its count includes its share of the bonds, so a formally empty shell has one too.", "Energies are from the Fermi level, and states are counted down to −12 eV, or −17 for La 5d. A shell may have gaps between its marks, so its centre is a mean and needn't be a level. Weight in a distant band can pull a mark far out, and the centre too.", "Densities of states are of both spins, and are converged to about 5%, except beside narrow peaks and in dips. Those at the Fermi level are averaged over about 0.1 eV, so beside a steep edge they take in its tail.", "The rest of the states lies in shells that aren't named, such as most elements' outer s, or in no orbital, as between the atoms. Most metals' empty p shells aren't projected on, so their neighbours' counts and shares take in part of that weight.", "The d shell of La is wide enough to take in part of the neighbours' states, so its weight in the filled states and at the Fermi level can be too high.", "The f shell of La is empty in the free atom, so its count is mixed in from other states, and its weight in the filled states and at the Fermi level depends much on the projection.", "These states are calculated without spin–orbit coupling, which would split Au 5d."], "structure": {"cell": {"a": 3.81, "c": 11.349}, "sites": [["La", "1a", 0, 0, 0], ["La", "2g", 0, 0, 0.3392], ["Ag", "2h", 0.5, 0.5, 0.166], ["Au", "1d", 0.5, 0.5, 0.5]], "relaxed_in": "r²SCAN", "starting_structure": "a calculated one from the Alexandria database"}, "values": {"filled_shells": {"La 5d": {"electrons_per_atom": 2.2, "centre_eV": -1.95, "lower_mark_eV": -5.2, "upper_mark_eV": -0.2}, "La 4f": {"electrons_per_atom": 0.2, "centre_eV": -1.7, "lower_mark_eV": -5.1, "upper_mark_eV": -0.1}, "Ag 4d": {"electrons_per_atom": 9.7, "centre_eV": -5.04, "lower_mark_eV": -5.3, "upper_mark_eV": -4.7}, "Au 5d": {"electrons_per_atom": 9.5, "centre_eV": -4.88, "lower_mark_eV": -5.3, "upper_mark_eV": -4.3}}, "states_at_the_fermi_level_per_eV_per_atom": 0.76, "mean_states_per_eV_per_atom_in_ranges_from_the_fermi_level": {"−1.5 to 0 eV": 0.63, "−0.3 to 0 eV": 0.82, "0 to 0.3 eV": 0.99, "0 to 1.5 eV": 1.41}, "shares_at_the_fermi_level_percent": {"La 5d": 67, "La 4f": 8, "Ag 4d": 3, "Au 5d": 2, "the rest": 21}, "states_at_the_fermi_level_per_eV_per_atom_of_its_element": {"La 5d": 1.01, "La 4f": 0.12, "Ag 4d": 0.066, "Au 5d": 0.086}}, "ground_state": {"method": "r²SCAN", "program": "our DFT code", "energy_above_hull_meV_per_atom": 26, "magnetic_order": "none"}, "notes_on_the_results": {"notes": ["Within 1.5 eV of the Fermi level the density of states, per eV and atom and averaged over about 0.1 eV, is highest (3.37) at the upper end of that range. Within 1.5 eV of the Fermi level it is lowest (0.22) at the lower end of that range."]}, "run_times": {"this_property": ["Our DFT code, r²SCAN single point with density of states (6 atoms, 243 k-points, 1,734-point k-mesh for the density of states): 44 s on 4 vCPUs (Intel Xeon)."]}}